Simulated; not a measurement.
{"material": "amorphous Al₆₃Si₃₇ oxynitride with 11% N", "nominal_atomic_percent": {"Al": 24.26, "N": 6.76, "O": 54.73, "Si": 14.25}, "how_its_cells_were_made": "The learned potential PET-MAD-S 1.6 cooled 6 melts of about 103 atoms (starting temperature 3700 to 4100 K) at 81 to 91 K/ps, with its pressure corrected to DFT's, to 45% of their starting temperature, and then to 300 K in a few ps. VASP, in r²SCAN+rVV10 without spin, then relaxed each glass's atoms and volume at 0 K. Springs kept the hot anions from pairing. So fast a quench leaves more disorder than a real glass has, and the composition may really crystallise or unmix.", "cell": "Number 2 of 6. One cell's values scatter about the glass's.", "atoms_in_the_cell": {"Al": 25, "N": 7, "O": 57, "Si": 15}, "structure": {"method": "A learned potential's quench, last relaxed in r²SCAN+rVV10 by our DFT code.", "cubic_cell_side_angstrom": 10.516, "positions_angstrom": {"Al": [[5.97, 1.8, 4.28], [7.49, 1.96, 1.52], [5.2, 8.24, 7.88], [2.98, 2.34, 3.68], [9.21, 6.37, 3.37], [8.79, 1.64, 7.46], [0.93, 4.38, 2.74], [5.92, 0.84, 9.26], [2.19, 9.67, 7.21], [0.79, 1.46, 5.41], [4.16, 4.67, 3.57], [7.24, 4.69, 4.65], [8.92, 3.63, 9.68], [6.73, 10.48, 6.54], [2.16, 8.06, 9.5], [4.85, 4.8, 6.92], [7.98, 7.72, 7.96], [3.83, 3.69, 8.95], [9.12, 2.09, 4.29], [1.44, 4.17, 0.06], [10.19, 1.82, 1.36], [3.92, 1.57, 6.45], [5.56, 7.97, 0.15], [0.01, 4.31, 5.3], [8.16, 4.73, 7.09]], "N": [[1.23, 6.61, 8.69], [6.83, 8.53, 6.67], [8.87, 6.14, 7.94], [5.93, 9.44, 9.37], [5.78, 5.89, 0.78], [5.4, 0.81, 5.7], [6.57, 8.93, 1.38]], "O": [[3.69, 5.88, 2.36], [0.5, 0.32, 1.25], [4.31, 3.07, 7.24], [4.79, 6.86, 6.82], [3.88, 7.34, 10.49], [2.21, 6.9, 6.2], [4.62, 9.78, 3.22], [2.5, 3.98, 3.38], [7.43, 2.81, 4.48], [2.68, 1.3, 2.4], [3.26, 4.68, 0.0], [7.77, 6.67, 4.51], [6.52, 0.87, 2.8], [4.52, 1.86, 9.56], [8.4, 3.28, 8.05], [8.9, 2.35, 0.27], [1.05, 9.43, 8.84], [9.19, 8.93, 7.97], [6.47, 7.05, 9.08], [8.91, 1.81, 2.57], [4.64, 2.87, 3.87], [4.03, 5.21, 5.26], [2.96, 9.65, 5.53], [2.94, 0.72, 7.87], [2.8, 0.11, 0.12], [0.77, 3.18, 1.38], [0.26, 2.98, 4.08], [5.95, 5.03, 3.41], [10.47, 4.5, 9.55], [1.45, 8.13, 0.6], [7.02, 9.18, 4.07], [3.23, 5.09, 7.88], [2.21, 9.38, 2.84], [9.24, 8.51, 5.23], [8.89, 9.66, 10.33], [5.46, 4.62, 8.81], [9.88, 0.91, 8.62], [9.91, 2.3, 6.15], [10.17, 0.49, 4.33], [1.0, 5.6, 1.31], [3.39, 8.64, 8.19], [0.64, 10.3, 6.38], [0.12, 5.47, 3.91], [9.94, 7.56, 2.37], [2.23, 2.71, 9.5], [3.86, 7.65, 4.29], [6.54, 4.8, 6.32], [7.8, 4.85, 10.18], [0.92, 4.67, 6.69], [8.84, 4.61, 5.48], [8.43, 0.32, 6.08], [9.74, 6.92, 10.39], [6.49, 3.36, 1.49], [7.06, 1.01, 7.96], [8.22, 5.17, 2.49], [6.89, 0.85, 0.23], [2.49, 1.82, 5.32]], "Si": [[9.96, 9.88, 9.01], [6.72, 4.88, 1.94], [6.44, 5.5, 9.74], [10.16, 6.12, 9.04], [2.02, 0.03, 1.67], [1.85, 5.78, 7.37], [7.29, 9.77, 0.07], [4.0, 5.91, 0.83], [0.3, 7.13, 1.1], [6.17, 9.76, 2.82], [2.97, 1.24, 9.48], [3.7, 6.78, 5.61], [3.34, 9.18, 4.02], [7.6, 8.15, 5.15], [9.76, 9.99, 5.55]]}}, "density": {"method": "The volume that VASP's r²SCAN+rVV10 gave after the learned potential's quench.", "known_error": "It was 4% from the measured density (root mean square) in 45 oxide glasses and dense films.", "g_per_cm3": 3.01}, "thermal_conductivity": {"method": "Calculated by the harmonic theory of Allen and Feldman, in r²SCAN+rVV10 without spin, by our plane-wave PAW DFT code. That relaxed the cell's atoms again at its volume, to 0.003 eV/Å, and found its force constants by perturbation theory, at 500 eV and Γ. They were interpolated to 4×4×4 wavevectors, with the long-ranged forces of the Born charges. A mode's diffusivity sums its couplings to the others by the heat flux, and we gave that sum's delta function a Gaussian's standard deviation of 1.5 meV, which is four spacings of the lower half of the modes. The modes have Bose–Einstein statistics, and the structure is frozen at every temperature. Anharmonicity, the long free paths of sound waves, any electrons' heat and a film's interfaces are left out.", "known_error": "It usually reads low, and it failed its check on films. For about 55 bulk oxide glasses at room temperature, it gave a median 0.8 of the measured value, and 0.65 to 1.1 for eight in ten. About a quarter of those were measured as diffusivities, which we multiplied by our own heat capacities. For 19 oxide and nitride films the median was 0.8 too, but that range was 0.5 to 1.6, and it predicted the changes between one laboratory's films no better than assuming none. In–Zn and In–Ga–Zn oxides read 0.45 to 0.75, and no oxide of Hf or Zr could be checked. Other temperatures are nearly unchecked, and the cold values can be much lower still, as Si₃N₄'s was at 100 K.", "at_300_k_w_per_m_k": 1.3, "along_x_y_and_z_at_300_k_w_per_m_k": [1.37, 1.16, 1.38], "by_temperature_w_per_m_k": {"100 K": 0.519, "150 K": 0.809, "200 K": 1.03, "250 K": 1.19, "300 K": 1.3, "400 K": 1.46, "500 K": 1.55, "600 K": 1.61}}, "dielectric_response": {"method": "Perturbation theory in r²SCAN+rVV10 by our DFT code, on a shifted 2×2×2 mesh, with the ions' part from the harmonic modes at Γ. One soft mode can dominate that part in a cell.", "known_error": "These weren't themselves checked against measurements. In 356 oxide cells both constants were a median 2% above those of a method in VASP, whose static constant erred by about 25% against measured oxides. That one was 1.6 to 1.8 times too high for five of nine films with much La or Zr, and only 0.4 to 0.6 of the four highest measured constants, those of Nb₂O₅, SrTa₂O₆, LaLuO₃ and a bismuth borate.", "electronic_dielectric_constant": 2.85, "static_dielectric_constant": 7.51, "mean_born_charges_e": {"Al": 2.8, "N": -2.11, "O": -1.81, "Si": 3.2}}, "run_times": ["r²SCAN+rVV10 relaxation, perturbation theory with a field and Allen–Feldman sums in our DFT code (104 atoms): 413 s on 16 vCPUs (AMD EPYC)."]}